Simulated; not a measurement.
{"formula": "AgPbPuO5", "space_group": "C2/c", "property": "altermagnetism and spin splitting", "method": {"name": "r²SCAN+U (U = 1 eV on Pu)", "program": "dft", "known_error": "Its classing of a given order agreed with a second analysis for all 137 antiferromagnets in our tests, so it is as sure as the calculated order and structure."}, "notes": ["The values leave out spin–orbit coupling.", "The remaining notes are on the crystal's structure and ground state.", "The moments on plutonium are the spins alone, without the orbital moment, which opposes the spin and is usually as large or larger. The real moments on plutonium, and their order, may be quite different, or they may vanish.", "The ground state's band edges weren't searched for again with spin–orbit coupling, so its gap with that may be too wide. The ground state's two gaps alone don't show whether spin–orbit coupling has inverted the bands.", "With spin–orbit coupling a gap in r²SCAN+U is usually too narrow, unless the bands are inverted, so it needn't be nearer the real one than the gap without.", "r²SCAN+U can choose the wrong magnetic order, or give one to a crystal that really has none."], "values": {"is_altermagnet": false, "largest_spin_moment_within_a_sphere_μB": 1.15, "best_other_order_less_best_altermagnet_meV_per_magnetic_atom": -1.0}, "structure": {"cell": {"a": 7.673, "b": 9.858, "c": 7.77, "beta": 113.19}, "sites": [["Ag", "4e", 0, 0.0061, 0.25], ["Pb", "4e", 0, 0.4565, 0.25], ["Pu", "4c", 0.25, 0.25, 0], ["O", "4e", 0, 0.6958, 0.25], ["O", "8f", 0.0981, 0.199, 0.1178], ["O", "8f", 0.218, 0.4516, 0.0665]], "relaxed_in": "r²SCAN+U (U = 1 eV on Pu)", "starting_structure": "a calculated one from the Alexandria database"}, "ground_state": {"method": "r²SCAN+U", "program": "dft", "energy_above_hull_meV_per_atom": 163, "magnetic_order": "antiferromagnetic"}, "notes_on_the_results": {"notes": ["In the calculated order, spins are parallel out to 4.25 Å, and opposed in all of the Pu–Pu pairs at 6.25 Å and in all at 6.28 Å. The real crystal's pattern can be another.", "It isn't an altermagnet, since a translation takes one spin's atoms to the other's, which makes the two spins' bands the same at every k-point. Of the orders that were searched, the best altermagnet lies 1 meV per Pu higher. That compares the best order of each sort on the structure and k-points of the search's rougher runs, and so leaves out what each gains by relaxing."]}}